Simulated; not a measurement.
{"formula": "SrPdCuGe2", "space_group": "I-4m2", "property": "phonon-limited electrical resistivity", "method": {"name": "Harmonic phonons and their coupling to the electrons by linear response in r²SCAN, without spin–orbit coupling, and then the Boltzmann equation, whose result our own script scales to the converged plasma energy", "program": "dft", "known_error": "In our tests it gave 0.35 to 1.6 times the measured resistivities of 37 compounds, and typically 0.85 times."}, "notes": ["The mesh of phonons stands for a supercell 12 Å wide. The electrons' smearing of 0.4 eV, with which the phonons were calculated, can hide a weak charge-density wave. For the sums over the Fermi surface, the phonons and their coupling were interpolated onto a much denser mesh.", "The resistivity that is given without an axis is the inverse of the conductivity's mean over directions, the mean free path is a mean too, and the plasma energy a root mean square.", "In our tests on 20 superconductors, λ in r²SCAN was typically 1.5 times the value inferred from experiment."], "caution": "Some of these results are doubtful; see the notes after them.", "structure": {"cell": {"a": 4.338, "c": 10.205}, "sites": [["Sr", "2a", 0, 0, 0], ["Pd", "2c", 0, 0.5, 0.25], ["Cu", "2d", 0, 0.5, 0.75], ["Ge", "4e", 0, 0, 0.3724]], "relaxed_in": "r²SCAN", "starting_structure": "a calculated one from the Alexandria database"}, "values": {"resistivity_300K_microohm_cm": 23, "resistivity_by_axis_300K_microohm_cm": {"a": 28, "c": 17}, "resistivity_rise_300K_percent_per_K": 0.35, "resistivity_77K_microohm_cm": 4.6, "resistivity_of_8nm_wire_along_best_of_three_axes_300K_microohm_cm": 28, "current_weighted_mean_free_path_300K_nm": 5.8, "drude_lifetime_300K_fs": 7.0, "electronic_thermal_conductivity_by_wiedemann_franz_300K_W_per_m_K": 32, "plasma_energy_eV": 5.5, "plasma_energy_by_axis_eV": {"a": 5.2, "c": 6.2}, "root_mean_square_fermi_speed_1e6_m_per_s": 0.68, "states_of_both_spins_at_fermi_level_per_eV_per_atom": 0.48, "electron_phonon_coupling_lambda": 0.65, "transport_electron_phonon_coupling": 0.64, "phonon_energy_below_which_half_of_the_transport_coupling_lies_meV": 9.6, "phonon_energy_below_which_half_of_the_resistivity_at_77K_lies_meV": 7.8}, "ground_state": {"method": "r²SCAN", "program": "dft", "energy_above_hull_meV_per_atom": 13, "magnetic_order": "none"}, "notes_on_the_results": {"notes": ["The density of states is averaged over much less than 0.1 eV, and a mean over that range differs from it.", "In μΩ cm, the resistivity is 1207 times the transport coupling, λ_tr, over the square of the plasma energy in eV, times 0.98 for how fully 300 K excites the phonons, and times 0.93 for the rest: the current favours the states that scatter least, and the bands change within kT of the Fermi level. The rise with temperature and the value at 77 K are by Ziman's formula, which at 77 K lay 10 to 80% above the full Boltzmann equation in our tests.", "The wire is a square one along c, the best of three directions at right angles, whose walls scatter every electron diffusely. Wires in other directions may differ: in our two tests on cubic metals, they gave up to 7% more in NiAl, and about twice as much in ReO₃.", "The mean free path isn't scaled to the converged plasma energy, and its convergence with the mesh for the Fermi surface wasn't checked. With an eighth of the points on the mesh for the Fermi surface, the resistivity comes out within 1%, and the wire's differs by under 1%. The full mesh's density of states is within 3% of the converged one. The phonons' own mesh wasn't refined. At q = (0.5, 0, 0.5) in the reciprocal axes of the cell that is given, where a distortion would double the primitive cell, the phonons are merely interpolated, so an instability there could be missed."]}, "run_times": {"this_property": ["r²SCAN single point, 2 runs (5 atoms): 6 s (128 k-points) and 22 s (972 k-points) on 4 vCPUs (Intel Xeon).", "r²SCAN relaxation, 2 runs (5 atoms): 15 s (400 k-points, 4 steps) and 31 s (972 k-points, 5 steps) on 4 vCPUs (Intel Xeon).", "r²SCAN DFPT electron–phonon coupling with its ground state, Boltzmann resistivity and Eliashberg equations (5 atoms, 432 k-points, 16-point q-mesh, 8,192-point fine k- and q-mesh): 22 min on 60 vCPUs (Intel Xeon).", "Together these used 22 vCPU-hours."]}}